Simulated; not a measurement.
{"formula": "Zr3Ir4Ge2Si2", "space_group": "Immm", "property": "electric field gradients and quadrupole couplings", "method": {"name": "r²SCAN", "program": "dft", "known_error": "These runs use's own PAW data, which differ from the ground state's."}, "notes": ["The gradients are for atoms at rest. Vzz is the tensor's principal value of largest size. A coupling is the size of eQVzz/h, for the isotope's tabulated quadrupole moment Q (Stone, IAEA, INDC(NDS)-0833, 2021). A site's number counts its element's sites in the structure's order.", "Spin–orbit coupling is left out, which can move the gradients at and beside Ir. In our tests it moved some heavy elements' by next to nothing, and Bi's in Bi₂Se₃ by over half.", "At Zr1, Zr2, Ge and Si, a coarser mesh of k-points may change the gradient by up to a quarter, or by 0.04 × 10²¹ V/m² where it is small."], "caution": "Some of these results are doubtful; see the notes after them.", "values": {"sites": {"Zr1": {"Vzz_1e21_V_per_m2": -4.29, "asymmetry": 0.34, "isotope": "91Zr", "quadrupole_coupling_size_MHz": 18.3, "highest_NQR_line_MHz": 5.36}, "Zr2": {"Vzz_1e21_V_per_m2": -2.51, "asymmetry": 0.19, "isotope": "91Zr", "quadrupole_coupling_size_MHz": 10.7, "highest_NQR_line_MHz": 3.19}, "Ir": {"Vzz_1e21_V_per_m2": -12.9, "asymmetry": 0.18, "Vzz_axis": "at 62° to its shortest bond (to Ge)", "isotope": "191Ir", "quadrupole_coupling_size_MHz": 255, "highest_NQR_line_MHz": 128}, "Ge": {"Vzz_1e21_V_per_m2": 8.84, "asymmetry": 0.73, "isotope": "73Ge", "quadrupole_coupling_size_MHz": 41.9, "highest_NQR_line_MHz": 6.67}, "Si": {"Vzz_1e21_V_per_m2": -1.47, "asymmetry": 0.95}}}, "structure": {"cell": {"a": 3.901, "b": 6.902, "c": 13.217}, "sites": [["Zr", "2a", 0, 0, 0], ["Zr", "4j", 0.5, 0, 0.3757], ["Ir", "8l", 0, 0.2972, 0.3236], ["Ge", "4h", 0, 0.1963, 0.5], ["Si", "4i", 0, 0, 0.2176]], "relaxed_in": "r²SCAN", "starting_structure": "a guess, made by putting other elements into another crystal's structure, and relaxing or resizing it with learned potentials"}, "ground_state": {"method": "r²SCAN", "program": "dft", "energy_above_hull_meV_per_atom": 20, "magnetic_order": "none"}, "notes_on_the_results": {"notes": ["By Löwdin's projections in the DFT code, Ir's d orbitals hold 8.07 electrons, and dxy + dx²−y² − (dxz + dyz)/2 − dz² is +0.03, with z along the axis of Vzz. These counts move charge from anions to cations, so they compare only between sites with like neighbours, and to about 0.03 electron. A positive imbalance makes Vzz more positive, but uneven p orbitals, which aren't counted, often outweigh it.", "The gradient at Ir is less sure than the known error says.", "Where the asymmetry is near 1, Vzz's sign and axis say little."]}, "run_times": {"this_property": ["r²SCAN single point with electric field gradients (11 atoms, 1,080 k-points): 2.5 min on 4 vCPUs (Intel Xeon).", "r²SCAN single point with electric field gradients on a coarser k-mesh as a check (11 atoms, 540 k-points): 28 s on 4 vCPUs (Intel Xeon).", "r²SCAN single point (11 atoms, 540 k-points): 38 s on 4 vCPUs (AMD EPYC).", "Together these used 14 vCPU-minutes."]}}